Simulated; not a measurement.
{"material": "A free film of polar orthorhombic (Pca2₁) Hf0.5Zr0.5O2 with (110) faces, 7 layers of cations thick, at its crystal's own lattice, bare", "series": ["A free film of polar orthorhombic (Pca2₁) Hf0.5Zr0.5O2 with (110) faces, at its crystal's own lattice, bare. What changes is the thickness.", "A free film of a compound in the phase polar orthorhombic (Pca2₁) with (110) faces, 7 layers of cations thick, at its crystal's own lattice, bare. What changes is the compound.", "A free film of Hf0.5Zr0.5O2 with faces that come from the fluorite cube's {110}, 7 layers of cations thick, at its crystal's own lattice, bare. What changes is the phase and its face."], "method": "Plane-wave PAW DFT in VASP 6.6.1, with static nuclei and a 600 eV cutoff, on a neutral periodic film of Zr7Hf7O28 with 14 Å of vacuum and a dipole correction. It was cut from the crystal's r²SCAN+rVV10 structure (indexed on a cell of 5.249, 5.038 and 5.061 Å at 90.0°, 90.0° and 90.0°), with a face of 5.061 × 7.274 Å at 90.0°. Hf and Zr fill alternate planes, which cross the film. Energies are on a 2×1 k-mesh that is shifted off Γ. Levels are on a 2×2 one with Γ, which can miss a band's edge, and so are HSE06's energies, as differences from r²SCAN+rVV10's. One-shot HSE06 is HSE06's energy and levels on r²SCAN+rVV10's orbitals, without self-consistency. There is no vibrational energy, substrate or electrode. The learned potential PET-MAD, with an electrostatic term of ours, relaxed 474 arrangements of a face on 1 cut between the layers of cations, with the inside held, and then 20 whole films. It also relaxed 1 start made from the forms that like films take at another thickness or strain, in a smaller cell or in a like compound, or from its own with Hf and Zr exchanged. With steps from PET-MAD, r²SCAN+rVV10 relaxed 3 structures, and this is the lowest that keeps the phase. The others ended +0.00 and +0.00 eV from it. No larger cell was searched, and no other phase unless this film or a like one fell into it. Every atom was free, with no symmetry. The other functionals' values are single points on that structure and on its crystal's. By our own marks, a film keeps its phase if at most a twentieth of its middle layers' bonds break, as few are new, and as vectors they lie within 0.35 Å of the crystal's on average. A bond that moves by over 1.2 Å counts as broken.", "known_errors": ["r²SCAN+rVV10's bare surface energies, as means over Wulff shapes, against 17 measured on oxides, nearly all by calorimetry on powders: 28% off on average (our mark is 25%), and 7 are too large in size; the changes between them are 79% off (mark 50%), and 37 of 49 go the right way. This missed our marks. The measurements disagree too: monoclinic ZrO2 has 3.45 J/m² by its heat of solution (Radha et al., 2009), and 1.93 by that of adsorbing water (Drazin and Castro, 2015).", "r²SCAN+rVV10's shifts of the outer atoms, against 18 from diffraction on TiO2, Al2O3, MgO and ZnO: 64% off on average (our mark is 40%), and 12 are too large in size; 16 of 18 have the right sign. This missed our marks.", "The crystals' ionisation energies in HSE06, one-shot or self-consistent, against 9 from photoemission on oxides and GaN: 7% off on average (our mark is 10%), and 3 are too large in size; the changes between them are 71% off (mark 50%), and 24 of 27 go the right way. This missed our marks.", "A search with twice the effort, from another seed, found a lower form, by over 0.02 J/m², in 0 of 40 bare films that keep their phase. The largest gain was 0.00 J/m², or 0% of their mean surface energy.", "The records give the forms so found, but a film with no such start may have missed as much.", "In PBEsol, Quantum ESPRESSO's energies for each area differ from VASP's by 1.1% on average, in 82 of our bare films.", "On average over the 306 of our bare Hf0.5Zr0.5O2 films that had both, one-shot HSE06 differs from self-consistent HSE06 by 0.2% in the energy for each area, +0.05 eV (+0.6%) in the ionisation energy and +0.13 eV (+2.4%) in the gap."], "thickness_at_the_crystal's_density_nm": 1.27, "r²SCAN+rVV10_phase": "Of the 67 bonds that its middle has as cut, it has broken 0, and it has made 0 new. As vectors they lie 0.08 Å from the crystal's. The coordination there is 6.8. So it keeps its phase.", "energies": {"about": "The film's energy over that of its crystal, for the area of its two faces, so it's their mean.", "surface_energy_J_per_m2": {"r²SCAN+rVV10": 2.059, "r²SCAN": 1.812, "PBEsol": 1.695, "LDA": 1.923, "one-shot HSE06": 1.684, "HSE06": 1.68, "spread_as_percent_of_the_main_value": 18}, "the_compound's_usual_phase": "monoclinic (P2₁/c)", "the_film's_energy_over_that_phase's_crystal_meV_per_cation": {"r²SCAN+rVV10": 715.2, "r²SCAN": 650.2, "PBEsol": 612.3, "LDA": 675.0, "one-shot HSE06": 619.5, "HSE06": 618.5}, "its_own_crystal's_part_of_that_meV_per_cation": {"r²SCAN+rVV10": 39.3, "r²SCAN": 55.3, "PBEsol": 55.8, "LDA": 43.9, "one-shot HSE06": 66.7, "HSE06": 67.1}}, "r²SCAN+rVV10_stress": {"about": "The film's stress beyond its crystal's, as the mean of its two faces. It's positive where a face would shrink, and x is along the cell's first axis.", "surface_stress_N_per_m": {"xx": -1.82, "yy": 3.65, "xy": 0.77}}, "r²SCAN+rVV10_polarisation": {"cations'_mean_shift_against_the_anions_along_x_y_and_the_normal_A": {"in_the_crystal": [-0.289, 0.0, 0.0], "in_the_film's_middle": [-0.286, 0.001, -0.002]}, "about_that_shift": "The film's is the crystal's, plus the mean change in each middle cation's offset from the centre of the 8 anions that are its nearest in the unstrained crystal. ", "that_shift_in_the_middle_along_the_crystal's_as_percent_of_it": 99}, "levels_eV": {"the_top's_vacuum_over_the_bottom's": {"r²SCAN+rVV10": 0.15, "r²SCAN": 0.15, "PBEsol": 0.14, "LDA": 0.14, "HSE06": 0.15}, "about_the_edges": "Against the vacuum beside each face. The film's own edges are its last filled and first empty levels, wherever in the film they lie. The crystal's edges are those of the bulk, placed by the mean potential at the middle layers' cations, so they leave out surface states and confinement.", "the_film's_own_edges": {"r²SCAN+rVV10": {"top": {"ionisation_energy": 5.54, "electron_affinity": 1.96}, "bottom": {"ionisation_energy": 5.4, "electron_affinity": 1.82}, "gap": 3.58}, "one-shot HSE06": {"top": {"ionisation_energy": 6.3, "electron_affinity": 1.51}, "bottom": {"ionisation_energy": 6.16, "electron_affinity": 1.37}, "gap": 4.79}, "HSE06": {"top": {"ionisation_energy": 6.23, "electron_affinity": 1.56}, "bottom": {"ionisation_energy": 6.08, "electron_affinity": 1.42}, "gap": 4.67}}, "the_crystal's_edges": {"r²SCAN+rVV10": {"top": {"ionisation_energy": 6.29, "electron_affinity": 1.71}, "bottom": {"ionisation_energy": 6.15, "electron_affinity": 1.57}, "gap": 4.58}, "one-shot HSE06": {"top": {"ionisation_energy": 7.04, "electron_affinity": 1.22}, "bottom": {"ionisation_energy": 6.9, "electron_affinity": 1.08}, "gap": 5.83}, "HSE06": {"top": {"ionisation_energy": 6.98, "electron_affinity": 1.25}, "bottom": {"ionisation_energy": 6.83, "electron_affinity": 1.1}, "gap": 5.73}}}, "r²SCAN+rVV10_structure": {"about": "Coordinations are Hoppe's effective ones, with their weighted bond lengths. An anion's charge is Bader's, with its hydrogens'. A face's anions are those down to 1.2 Å under its outer layer of cations.", "space_group_within_0.05_A": "P1", "its_cut_leaves_two_like_faces": false, "the_crystal": {"coordination": 6.8, "bond_A": 2.139, "bader_charge_e": 2.67, "anions": ["4 O on 3 cations at 2.11 Å, -1.33 e", "4 O on 4 cations at 2.18 Å, -1.34 e"]}, "layers_of_cations_from_the_top": {"coordination": [4.5, 6.6, 6.7, 6.8, 6.9, 6.6, 5.3], "bond_A": [2.039, 2.14, 2.138, 2.14, 2.136, 2.132, 2.069], "bader_charge_e": [2.58, 2.66, 2.67, 2.67, 2.67, 2.66, 2.59]}, "spacings_between_them_A": [1.831, 1.67, 2.046, 1.532, 2.206, 1.308], "their_changes_from_the_crystal's_percent": [-11.1, 5.9, -0.6, -2.8, 7.1, -17.0], "each_face's_anions_and_any_foreign_ones_inside": {"top": ["2 O on 2 cations at 2.00 Å, -1.27 e", "2 O on 3 cations at 2.17 Å, -1.32 e"], "bottom": ["1 O on 2 cations at 2.01 Å, -1.26 e", "4 O on 3 cations at 2.11 Å, -1.31 e"]}, "cell_A": [[5.061, 0.0, 0.0], [0.0, 7.274, 0.0], [0.0, 0.0, 25.9]], "fractional_positions": {"O": "0.1828 0.8128 0.7293; 0.9882 0.2861 0.6961; 0.4737 0.2936 0.6950; 0.6221 0.6601 0.6879; 0.4947 0.9997 0.6374; 0.1145 0.6194 0.6340; 0.9885 0.9906 0.6315; 0.6161 0.4891 0.5985; 0.1163 0.2841 0.5878; 0.4897 0.7849 0.5545; 0.6026 0.1607 0.5518; 0.9923 0.7674 0.5502; 0.1006 0.0925 0.4954; 0.4929 0.4836 0.4945; 0.9926 0.4645 0.4916; 0.6046 0.9704 0.4612; 0.1055 0.7597 0.4442; 0.4896 0.2621 0.4144; 0.5998 0.6417 0.4099; 0.9908 0.2485 0.4095; 0.4843 0.9609 0.3559; 0.0913 0.5610 0.3555; 0.9880 0.9521 0.3518; 0.5940 0.4536 0.3215; 0.0741 0.2416 0.2913; 0.4845 0.7407 0.2777; 0.5631 0.1232 0.2716; 0.0022 0.7279 0.2707", "Hf": "0.2713 0.5577 0.6998; 0.7403 0.7569 0.6202; 0.2460 0.0186 0.5648; 0.7385 0.2366 0.4808; 0.2441 0.4889 0.4264; 0.7404 0.7215 0.3383; 0.2534 0.9673 0.2895", "Zr": "0.2267 0.0597 0.6943; 0.7386 0.2512 0.6325; 0.2432 0.5279 0.5590; 0.7413 0.7221 0.4849; 0.2347 0.0139 0.4210; 0.7349 0.1987 0.3389; 0.2366 0.5075 0.2867"}}, "run_times": ["a crystal's r²SCAN+rVV10 relaxation in VASP, with steps from PET-MAD, 2 runs (12 atoms): 219 to 255 s each on 16 vCPUs (AMD EPYC).", "a search of the faces with the learned potential PET-MAD, 2 runs (42 atoms): 237 to 391 s each on 16 vCPUs (AMD EPYC, Intel Xeon).", "a film's r²SCAN+rVV10 relaxation in VASP, with steps from PET-MAD, 3 runs (42 atoms): 301 to 812 s each on 16 vCPUs (AMD EPYC, Intel Xeon).", "relaxations with the learned potential PET-MAD (42 atoms): 54 s on 8 vCPUs (Intel Xeon).", "a film's single points in VASP, in r²SCAN+rVV10, r²SCAN, PBEsol and the LDA, with Bader's charges by critic2 (42 atoms): 634 s on 16 vCPUs (AMD EPYC).", "a film's one-shot HSE06 single point in VASP, after one in r²SCAN+rVV10 (42 atoms): 531 s on 16 vCPUs (Intel Xeon).", "a film's HSE06 single point in VASP, after one in r²SCAN+rVV10 (42 atoms): 2,683 s on 32 vCPUs (Intel Xeon).", "a crystal's single points in VASP, in r²SCAN+rVV10, r²SCAN, PBEsol and the LDA, with Bader's charges by critic2 (12 atoms): 133 s on 8 vCPUs (AMD EPYC).", "a crystal's one-shot HSE06 single point in VASP, after one in r²SCAN+rVV10, 3 runs (12 atoms): 177 to 210 s each on 8 vCPUs (AMD EPYC).", "a crystal's HSE06 single point in VASP, after one in r²SCAN+rVV10, 3 runs (12 atoms): 884 to 1,308 s each on 32 vCPUs (AMD EPYC).", "a crystal's single points in VASP, in r²SCAN+rVV10, r²SCAN, PBEsol and the LDA, with Bader's charges by critic2, 2 runs (12 atoms): 215 to 322 s each on 16 vCPUs (AMD EPYC)."]}